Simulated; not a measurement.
{"formula": "Na5MnO4", "space_group": "Pmn2_1", "property": "refractive index and optical absorption", "method": {"name": "r²SCAN+U by independent particles, moved to HSE06's gap, without excitons, local fields, phonons or spin–orbit coupling", "program": "dft", "known_error": "We have no test on magnets, and in our tests on 54 other crystals with direct gaps over 1.2 eV, it missed the refractive index measured below the gap by 3% on average."}, "notes": ["In a magnet one shift for all transitions is crude, and those within an ion's own shell, which colour many such crystals, are missing.", "The onsets share the error of HSE06's gap. In our tests on 44 magnetic insulators of 3d metals, HSE06 missed the measured gap, mostly an edge of absorption, by 0.7 eV on average, and was usually too wide.", "The remaining notes are on the crystal's structure and ground state.", "In our tests on oxides, the gap in r²SCAN with a U missed measured ones by 0.5 eV on average, and was about as often too wide as too narrow.", "r²SCAN+U can choose the wrong magnetic order, or give one to a crystal that really has none."], "structure": {"cell": {"a": 7.74, "b": 5.981, "c": 5.775}, "sites": [["Na", "2a", 0, 0.1779, 0], ["Na", "4b", 0.1781, 0.5715, 0.3024], ["Na", "4b", 0.1988, 0.1063, 0.4922], ["Mn", "2a", 0, 0.6728, 0.7441], ["O", "2a", 0, 0.3744, 0.6226], ["O", "2a", 0, 0.7865, 0.0504], ["O", "4b", 0.2253, 0.7567, 0.6446]], "relaxed_in": "r²SCAN+U (U = 1.7 eV on Mn)", "starting_structure": "a calculated one from the Materials Project"}, "values": {"refractive_index_at_long_wavelengths": 1.73, "electronic_permittivity": 2.98, "refractive_index_at_589_nm": 1.79, "refractive_index_at_589_nm_by_polarisation": {"along a": 1.84, "along b": 1.76, "along c": 1.77}, "birefringence_at_long_wavelengths": 0.063, "birefringence_at_589_nm": 0.078, "abbe_number": 12, "onset_of_direct_absorption_at_1_per_μm_eV": 3.05, "onset_above_band_gap_eV": 0.01, "onset_of_direct_absorption_at_10_per_μm_eV": 3.12, "direct_absorption_at_589_nm_per_μm": 0, "efficiency_of_an_ideal_solar_cell_0.5_μm_thick_by_direct_absorption_percent": 3.9}, "ground_state": {"method": "r²SCAN+U", "program": "dft", "energy_above_hull_meV_per_atom": 21, "magnetic_order": "antiferromagnetic"}, "notes_on_the_results": {"notes": ["Every transition is moved up by 1.16 eV, which makes the least direct gap 3.05 eV, as in HSE06. That is also its band gap, to within 0.02 eV.", "The transition across r²SCAN+U's least direct gap is forbidden or nearly so: its Kane energy 2|p|²/m is under 0.01 eV. The first transition at that point whose mean Kane energy is 1 eV or more lies 2.93 eV higher. But absorption is strong just above that gap, so the transition across the least direct gap doesn't describe the edge.", "The polarisations' onsets lie close together: their spread, from where one reaches 1 per μm to where all do, is 0.01 eV.", "Up to 10 eV, the mean ε₂, smoothed, has 6 peaks, of which the lowest in energy and the most prominent are 1.2 at 3.2 eV, 0.90 at 3.9 eV, 1.8 at 4.7 eV and 3.6 at 6.9 eV.", "Sunlight (AM1.5G) offers 1.6 mA/cm² above the band gap of 3.04 eV, of which a film 500 nm thick on a mirror, with no reflection at its front, absorbs 1.5. With only the radiative loss of a perfect absorber with that gap, a film's efficiency would be 3.9%."]}, "run_times": {"this_property": ["HSE06 single point with band energies (40 atoms, 18 k-points, bands at 7 k-points, spin-polarised): 1.9 min on 32 vCPUs (AMD EPYC).", "r²SCAN+U single point with independent-particle optics, 2 runs (40 atoms, 80 k-points, spin-polarised): 80 s (1 k-point for the optics, 76 empty bands) and 36 min (136 empty bands) on 16 vCPUs (AMD EPYC).", "Together these used 11 vCPU-hours."]}}